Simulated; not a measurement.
{"formula": "Ba2TiOF6", "space_group": "Cc", "property": "elastic stiffness", "method": {"name": "r²SCAN, from the stresses under strains of about 1% with the atoms relaxed, at 0 K", "program": "dft", "known_error": "In our tests of r²SCAN on semiconductors and insulators without moments, the bulk modulus was typically 6% from the measured one (167 crystals), and the shear modulus 4%, mostly too high (57)."}, "notes": ["The constants are the independent ones, in Voigt's notation, with x along a and y in the plane of a and b.", "The first three moduli are a polycrystal's, as Hill's means of Reuss's and Voigt's bounds, and they give the sound speeds and the Debye temperature. The hydrostatic bulk modulus is a single crystal's, in the limit of zero pressure. The minimum conductivity is Cahill's estimate of what vibrations alone would carry in the same solid fully disordered, at high temperature, and isn't the crystal's.", "An elastically stable crystal can still have unstable vibrations.", "The remaining notes are on the crystal's structure and ground state.", "In a wide-gap oxide of Ti, V, Nb, Ta, Mo or W, the gap in r²SCAN is typically 0 to 15% below the measured edge of absorption, by our tests."], "values": {"bulk_modulus_GPa": 62.3, "shear_modulus_GPa": 29.8, "young_modulus_GPa": 77.0, "poisson_ratio": 0.29, "elastically_stable": true, "elastic_constants_GPa": {"C11": 99.7, "C12": 42.1, "C13": 39.2, "C22": 94.9, "C23": 49.9, "C33": 110, "C44": 32.8, "C55": 30.8, "C66": 31.2, "C15": -12.1, "C25": 3.3, "C35": -7.7, "C46": 1.6}, "density_g_per_cm3": 4.89, "hydrostatic_bulk_modulus_GPa": 61.6, "bulk_modulus_bounds_GPa": [61.6, 63.0], "shear_modulus_bounds_GPa": [29.0, 30.5], "universal_anisotropy_index": 0.29, "bulk_over_shear_modulus": 2.1, "young_moduli_along_x_y_z_GPa": [73.0, 62.4, 78.9], "linear_compressibilities_along_x_y_z_per_TPa": [6.4, 5.12, 4.69], "longitudinal_sound_speed_km_per_s": 4.57, "transverse_sound_speed_km_per_s": 2.47, "mean_sound_speed_km_per_s": 2.75, "debye_temperature_K": 330, "minimum_lattice_thermal_conductivity_W_per_m_K": 0.86}, "structure": {"cell": {"a": 11.411, "b": 9.306, "c": 7.224, "beta": 126.73}, "sites": [["Ba", "4a", 0, 0.1203, 0], ["Ba", "4a", 0.2027, 0.3265, 0.655], ["Ti", "4a", 0.3767, 0.0063, 0.569], ["O", "4a", 0.3723, 0.0632, 0.7934], ["F", "4a", 0.0018, 0.1456, 0.3719], ["F", "4a", 0.0584, 0.4053, 0.1771], ["F", "4a", 0.1872, 0.0863, 0.8903], ["F", "4a", 0.2814, 0.1823, 0.3906], ["F", "4a", 0.3165, 0.4585, 0.0477], ["F", "4a", 0.4769, 0.1687, 0.209]], "relaxed_in": "r²SCAN", "starting_structure": "a measured one from the Crystallography Open Database"}, "ground_state": {"method": "r²SCAN", "program": "dft", "energy_above_hull_meV_per_atom": 7, "magnetic_order": "none"}, "run_times": {"this_property": ["r²SCAN relaxation in a fixed cell for the elastic constants, 9 runs (20 atoms, 60 k-points): from 15 s (2 steps) to 42 s (6 steps) on 16 vCPUs (AMD EPYC), summing to 4.2 min."]}}